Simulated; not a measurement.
{"formula": "CaSi2B2O8", "space_group": "Pnma", "property": "relaxed structure and ground state", "method": {"name": "PBE0", "program": "dft", "in_general": "The crystal is relaxed with density functional theory in a plane-wave PAW code, using PBE0, a hybrid functional with a quarter of exact exchange, with spin. DFT starts from a learned potential's guess (PET-MAD or PET-OMat) where that lies near the starting structure, and from the starting structure too where the guess goes far. A few collinear magnetic orders are tried wherever a moment survives, and the relaxation keeps the starting symmetry unless such an order lowers it. All this is at 0 K, for perfectly ordered crystals, without zero-point energy, spin–orbit coupling, a Hubbard U or long-range dispersion forces. Here r²SCAN relaxes each crystal first and searches its magnetic orders. PBE0 then relaxes it again on a coarser k-mesh, and its energy is corrected to the usual mesh by the change that r²SCAN shows between the two. In HSE06, where we tested it, that leaves an error of about 2 meV per atom in an insulator, and up to 20 in a metal. Where both functionals give a crystal no moments and a gap of over 0.15 eV, and r²SCAN shows that the coarser mesh displaces its structure, that is corrected in the same way."}, "values": {"volume_Å3_per_atom": 10.54, "density_g_per_cm3": 2.98, "formation_energy_eV_per_atom": -2.891, "band_gap_eV": 8.41, "least_direct_gap_eV": 8.41, "magnetic_order": "none"}, "structure": {"cell": {"a": 8.072, "b": 7.734, "c": 8.776}, "sites": [["Ca", "4c", 0.1126, 0.25, 0.0759], ["Si", "8d", 0.0544, 0.0551, 0.692], ["B", "8d", 0.24, 0.0794, 0.4184], ["O", "4c", 0.3139, 0.25, 0.4281], ["O", "4c", 0.489, 0.25, 0.8351], ["O", "8d", 0.1, 0.0777, 0.3131], ["O", "8d", 0.1281, 0.041, 0.864], ["O", "8d", 0.1923, 0.0028, 0.5664]], "relaxed_in": "PBE0", "starting_structure": "a measured one from the Crystallography Open Database", "before_relaxation": {"space_group": "Pnma", "cell": {"a": 8.037, "b": 7.722, "c": 8.757}, "sites": [["Ca", "4c", 0.1145, 0.25, 0.0765], ["Si", "8d", 0.0533, 0.0557, 0.6925], ["B", "8d", 0.2411, 0.0794, 0.4192], ["O", "4c", 0.3162, 0.25, 0.4282], ["O", "4c", 0.4863, 0.25, 0.836], ["O", "8d", 0.1004, 0.0782, 0.3135], ["O", "8d", 0.1263, 0.0423, 0.865], ["O", "8d", 0.1929, 0.0032, 0.568]]}}, "measured": ["Measured at 298 K: a = 8.037 Å, b = 7.722 Å and c = 8.757 Å (Sugiyama and Takéuchi, Zeitschrift für Kristallographie 173, 293, 1985; COD 9011472). The relaxed volume is 0.8% larger. In the measured cell, the relaxed fractional coordinates put every atom within 0.03 Å of its measured place."], "notes_on_the_results": {"notes": ["Relaxed CaSi₂B₂O₈: space group Pnma, 52 atoms in the primitive cell, 10.54 Å³ per atom, 2.98 g/cm³", "Neighbours: Ca has 7 O (1 at 2.41, 4 at 2.47 and 2 at 2.51 Å) [2 more O at 3.02 Å]. Si has 4 O (1 at 1.61, 2 at 1.62 and 1 at 1.63 Å) [SiO₄ tetrahedron]. B has 4 O at 1.45 to 1.49 Å. O1 has 2 B at 1.45 Å (131° apart) and 1 Ca at 2.41 Å. O2 has 2 Si at 1.61 Å (138° apart). O3, O4 and O5 have 1 B at 1.46 to 1.49 Å, 1 Si at 1.62 to 1.63 Å (B–O–Si 127 to 133°) and 1 Ca at 2.47 to 2.51 Å. The shortest Si–Si distance is 3.01 Å and Ca–Si 3.40 Å.", "Formation energy: −2.891 eV per atom, from fcc Ca (space group Fm-3m), Si (space group Fd-3m), α-rhombohedral B (space group R-3m) and O₂ molecules.", "Magnetism: no moments.", "r²SCAN had relaxed the crystal to 10.49 Å³ per atom.", "Band gap (PBE0): 8.41 eV, direct, at Γ. On this structure r²SCAN's gap is 6.46 eV, and direct."]}, "run_times": {"this_calculation": ["The learned potential PET-MAD, first guess at the structure, which DFT may not use (52 atoms): 14 s on 4 vCPUs (Intel Xeon).", "r²SCAN single point, 2 runs (52 atoms): 11 s (8 k-points) and 71 s (3×3×3 k-mesh, spin-polarised) on 4 vCPUs.", "r²SCAN single point, 2 runs (52 atoms, 96 k-points): 14 to 22 s each on 16 vCPUs.", "r²SCAN relaxation (52 atoms, 3×3×3 k-mesh, 6 steps): 4 s on one H100 GPU.", "PBE0 relaxation (52 atoms, 8 k-points, 6 steps): 1.8 min on 16 vCPUs (Intel Xeon).", "r²SCAN single point with band energies, 2 runs (52 atoms, 3×3×3 k-mesh): 9 s (bands at 4 k-points) and 17 s (bands at 42 k-points) on 16 vCPUs (AMD EPYC).", "PBE0 single point (52 atoms, 3×3×3 k-mesh): 2.4 min on 16 vCPUs (Intel Xeon).", "Together these used 89 vCPU-minutes and 4 s of an H100."]}}